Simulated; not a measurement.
{"formula": "Ti4Ga2CO", "space_group": "P-3m1", "property": "relaxed structure and formation energy", "method": {"name": "r²SCAN", "program": "dft", "known_error": "On alloys and other crystals with few anions or none in our tests, it missed measured formation enthalpies by 0.05 eV per atom and volumes by 1.5% on average. Its competing phases and elements may have used any of our builds. Put on one zero, their energies agreed within 0.13 meV per atom in nine of ten, but about one magnetic run in fifty ended in another state."}, "notes": ["A learned potential took the relaxation's first steps, and DFT finished it. No distortion of lower symmetry was looked for, except any that an order of spins or orbitals brings, so the crystal may be unstable against one.", "The hull is built from a list of measured and predicted phases of these elements, in the same method. Most of those were relaxed by a learned potential and then loosely by DFT, which in a few left the potential's cell as it was.", "In our tests the cohesive energies of 22 transition metals missed by 0.4 eV per atom on average, and a compound carries its elements' errors in proportion.", "The states at the Fermi level are averaged over about 0.1 eV.", "A label such as Ti1 counts that element's sites, in the structure's order.", "Our list of phases has no other structure of this formula, so none was compared."], "structure": {"cell": {"a": 3.023, "c": 13.34}, "sites": [["Ti", "2d", "1/3", "2/3", 0.0866], ["Ti", "2d", "1/3", "2/3", 0.4095], ["Ga", "2d", "1/3", "2/3", 0.7493], ["C", "1a", 0, 0, 0], ["O", "1b", 0, 0, 0.5]], "relaxed_in": "r²SCAN", "before_relaxation": {"source": "a calculated one, made by putting other elements into a structure from the Materials Project or the Crystallography Open Database and relaxing it with the learned potential PET-OMat", "space_group": "P-3m1", "cell": {"a": 3.053, "c": 13.36}, "sites": [["Ti", "2d", "1/3", "2/3", 0.0859], ["Ti", "2d", "1/3", "2/3", 0.4108], ["Ga", "2d", "1/3", "2/3", 0.7487], ["C", "1a", 0, 0, 0], ["O", "1b", 0, 0, 0.5]]}}, "values": {"formation_energy_eV_per_atom": -1.213, "energy_above_hull_meV_per_atom": 62, "cohesive_energy_eV_per_atom": 5.57, "band_gap_eV": 0.0, "states_at_fermi_level_per_eV_per_atom": 0.39, "unenhanced_sommerfeld_coefficient_mJ_per_K2_per_mol_of_atoms": 0.91, "density_g_per_cm3": 5.64, "volume_Å3_per_atom": 13.2, "magnetic_order": "none", "dimensions_of_bonding": 3, "is_polar": false, "nearest_neighbours_Å": {"Ti–C": 2.09, "Ti–O": 2.12, "Ti–Ga": 2.74}, "neighbours": {"Ti1": "3 C at 2.09 Å, 3 Ga at 2.80 Å and 9 Ti (3 at 2.90 and 6 at 3.02 Å)", "Ti2": "3 O at 2.12 Å, 3 Ga at 2.74 Å and 9 Ti (3 at 2.98 and 6 at 3.02 Å)", "Ga": "6 Ti (3 at 2.74 and 3 at 2.80 Å) and 6 Ga at 3.02 Å [anticuboctahedron]", "C": "6 Ti at 2.09 Å [CTi₆ octahedron]", "O": "6 Ti at 2.12 Å [OTi₆ octahedron]"}, "lowest_mixture_of_other_formulas": [{"formula": "Ti2GaC", "space_group": "P6_3/mmc", "share_of_atoms": 0.5, "formation_energy_eV_per_atom": -0.852, "structure_is_from": "the Materials Project"}, {"formula": "Ti3Ga2O", "space_group": "P4_132", "share_of_atoms": 0.375, "formation_energy_eV_per_atom": -1.329, "structure_is_from": "Alexandria"}, {"formula": "TiO", "space_group": "P-62m", "share_of_atoms": 0.125, "formation_energy_eV_per_atom": -2.804, "structure_is_from": "the Materials Project"}], "energy_above_that_mixture_meV_per_atom": 62}, "notes_on_the_results": {"notes": ["Through its 3 C, Ti1 shares edges with 3 Ti, and corners with 9 Ti (Ti–C–Ti 92 to 180°). Through its 3 O, Ti2 shares edges with 3 Ti, and corners with 9 Ti (Ti–O–Ti 91 to 180°). That count leaves out Ga.", "The formation energy is relative to ω-Ti (lower in r²SCAN than its usual form), α-Ga, graphite and O₂ molecules.", "No lower state came from starting with parallel or opposed spins."]}, "run_times": {"relaxation_and_ground_state": ["The learned potential PET-MAD, first guess at the structure, which DFT may not use (8 atoms): 11 s on 4 vCPUs (AMD EPYC).", "r²SCAN single point, 9 runs (8 atoms): from 6 s (432 k-points, light settings) to 16 s (432 k-points, spin-polarised, light settings) on 4 vCPUs (AMD EPYC), summing to 89 s.", "r²SCAN single point, 3 runs (16 atoms, spin-polarised, light settings): from 8 s (225 k-points) to 24 s (288 k-points) on 16 vCPUs (AMD EPYC), summing to 50 s.", "r²SCAN relaxation (8 atoms, 432 k-points, 6 steps): 6 s on 16 vCPUs (AMD EPYC).", "r²SCAN single point with band energies (8 atoms, 441 k-points, bands at 259 k-points): 8 s on 16 vCPUs (AMD EPYC).", "Together these used 24 vCPU-minutes."]}}